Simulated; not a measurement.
{"formula": "AgBeCl3", "space_group": "P2_1/c", "property": "relaxed structure and formation energy", "method": {"name": "r²SCAN+rVV10", "program": "dft"}, "notes": ["The hull is built from a list of measured and predicted phases of these elements, in the same method. Most of those were relaxed by a learned potential and then loosely by DFT, which in a few left the potential's cell as it was.", "In our tests the cohesive energies of 22 transition metals missed by 0.4 eV per atom on average, and a compound carries its elements' errors in proportion.", "A label such as Cl1 counts that element's sites, in the structure's order.", "The formation energy is relative to fcc Ag, hcp Be and Cl₂ molecules.", "Our list of phases has no other structure of this formula, so none was compared.", "r²SCAN+rVV10 puts Cu's and Ag's filled d levels too high, so such a compound's gap is typically 1 to 2 eV too narrow, and can close."], "structure": {"cell": {"a": 6.329, "b": 6.771, "c": 11.264, "beta": 113.25}, "sites": [["Ag", "4e", 0.2101, 0.1153, 0.2456], ["Be", "4e", 0.3743, 0.6001, 0.3889], ["Cl", "4e", 0.1533, 0.6877, 0.8834], ["Cl", "4e", 0.2951, 0.1492, 0.9743], ["Cl", "4e", 0.3756, 0.5377, 0.2186]], "relaxed_in": "r²SCAN+rVV10", "before_relaxation": {"source": "a calculated one from the Alexandria database", "space_group": "P2_1/c", "cell": {"a": 6.66, "b": 7.087, "c": 12.073, "beta": 115.19}, "sites": [["Ag", "4e", 0.2234, 0.0981, 0.2501], ["Be", "4e", 0.3779, 0.5777, 0.3876], ["Cl", "4e", 0.1438, 0.7253, 0.8596], ["Cl", "4e", 0.3183, 0.1563, 0.9746], ["Cl", "4e", 0.3994, 0.5013, 0.2346]]}}, "values": {"formation_energy_eV_per_atom": -1.256, "energy_above_hull_meV_per_atom": 38, "cohesive_energy_eV_per_atom": 3.45, "band_gap_eV": 3.64, "gap_is_direct": false, "least_direct_gap_eV": 3.68, "density_g_per_cm3": 3.34, "volume_Å3_per_atom": 22.18, "magnetic_order": "none", "dimensions_of_bonding": 3, "is_polar": false, "nearest_neighbours_Å": {"Be–Cl": 1.97, "Ag–Cl": 2.55}, "neighbours": {"Ag": "6 Cl at 2.55 to 3.31 Å [1 more Cl at 3.65 Å]", "Be": "4 Cl at 1.97 to 2.10 Å [BeCl₄ tetrahedron, angles 98 to 114°]", "Cl1": "1 Be at 1.99 Å and 2 Ag at 2.56 and 2.68 Å", "Cl2": "2 Be at 2.08 and 2.10 Å (82° apart) and 2 Ag at 2.89 and 3.31 Å", "Cl3": "1 Be at 1.97 Å and 2 Ag at 2.55 and 3.10 Å"}, "shortest_distances_of_other_pairs_Å": {"Be–Be": 2.74, "Ag–Be": 3.4}, "lowest_mixture_of_other_formulas": [{"formula": "BeCl2", "space_group": "I4_1/acd", "share_of_atoms": 0.6, "formation_energy_eV_per_atom": -1.707, "structure_is_from": "the Materials Project"}, {"formula": "AgCl", "space_group": "Fm-3m", "share_of_atoms": 0.4, "formation_energy_eV_per_atom": -0.673, "structure_is_from": "the Materials Project"}], "energy_above_that_mixture_meV_per_atom": 38}, "notes_on_the_results": {"notes": ["DFT reaches this structure both by itself and after a learned potential has taken the relaxation's first steps. No distortion of lower symmetry was looked for, except any that an order of spins or orbitals brings, so the crystal may be unstable against one.", "Through its 6 Cl, Ag shares edges with 2 Be, and corners with 6 Ag (Ag–Cl–Ag 111 to 145°) and 4 Be. Through its 4 Cl, Be shares edges with 2 Ag and 1 Be, and corners with 4 Ag.", "No moments survive from a start with parallel spins.", "The band gap is indirect, from the zone-boundary point k = (0, 0.5, 0) to Γ. The least direct gap lies at Γ. Here k is in the reciprocal axes of the conventional cell."], "on_the_method": {"known_error": "On compounds with a large volume per atom in our tests, it missed measured formation enthalpies by 0.06 eV per atom and volumes by 1.7% on average. Its competing phases and elements may have used any of our builds. Put on one zero, their energies agreed within 0.13 meV per atom in nine of ten, but about one magnetic run in fifty ended in another state."}}, "run_times": {"relaxation_and_ground_state": ["The learned potential PET-MAD, first guess at the structure, which DFT may not use (20 atoms): 13 s on 4 vCPUs (AMD EPYC).", "r²SCAN+rVV10 single point, 3 runs (20 atoms): from 5 s (24 k-points, spin-polarised) to 20 s (90 k-points) on 16 vCPUs, summing to 36 s.", "r²SCAN+rVV10 relaxation, 3 runs (20 atoms): from 3 s (18 k-points, 2 steps) to 14 s (12 k-points, 6 steps) on 16 vCPUs, summing to 31 s.", "r²SCAN+rVV10 single point with band energies, 2 runs (20 atoms, 24 k-points): 9 s (bands at 10 k-points) and 11 s (bands at 74 k-points) on 16 vCPUs.", "Together these used 24 vCPU-minutes."]}}